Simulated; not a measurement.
{"formula": "GeAs2O4", "space_group": "P2_1/c", "property": "point defect", "of": {"defect": "O vacancy", "site": ["O", "4e", 0.4613, 0.1056, 0.7471]}, "method": {"name": "HSE06 supercell at one k-point, with the atoms held where r²SCAN left them after a search in PBEsol, and corrected for its size", "program": "VASP 6.6.1, with our DFT code for the band gap and the permittivities, and pydefect 0.10.1 for the correction", "known_error": "Seven anion vacancies' levels were 0.5 eV from measured ones on average."}, "notes": ["The remaining notes are on the crystal's structure and ground state.", "The gap in r²SCAN is typically 20 to 30% too narrow, by our tests."], "caution": "Some of these results are doubtful; see the notes after them.", "values": {"host_band_gap_eV": 3.98, "stable_charges": [2, 0], "further_charges_may_be_stable": true, "transition_levels": [{"charges": "+2/0", "above_valence_band_eV": 1.05, "below_conduction_band_eV": 2.93}]}, "structure": {"cell": {"a": 6.948, "b": 11.802, "c": 5.835, "beta": 110.27}, "sites": [["Ge", "4e", 0.0034, 0.1766, 0.4376], ["As", "4e", 0.2713, 0.5867, 0.7144], ["As", "4e", 0.3775, 0.1403, -0.0005], ["O", "4e", 0.1661, 0.703, 0.5212], ["O", "4e", 0.1737, 0.2269, 0.8097], ["O", "4e", 0.2173, 0.0172, 0.972], ["O", "4e", 0.4613, 0.1056, 0.7471]], "relaxed_in": "r²SCAN", "starting_structure": "a guess, made by putting other elements into another crystal's structure, and relaxing or resizing it with learned potentials"}, "ground_state": {"method": "r²SCAN", "program": "our DFT code", "energy_above_hull_meV_per_atom": 147, "magnetic_order": "none"}, "notes_on_the_results": {"notes": ["Charges from +2 to −4 were calculated, in a supercell of 84 atoms whose images lie 10.5 Å apart. There, at one mean-value k-point, away from Γ, VASP relaxed 22 defect structures with PBEsol, and then, with r²SCAN, the best at each charge that the defect held. A relaxation stops, often at its first step in the second functional, once it is predicted to gain under 4 meV more in the first or 8 meV in the second, and that gain is counted. One that runs out of steps may have up to 50 meV left. The size correction (after Kumagai and Oba) uses a static permittivity of 7.8 to 16.6 by axis. Of three sites it is on the one that is lowest at a charge of +2, by 0.84 and 1.14 eV in PBEsol. Its other charges were started only there, and on another site its levels may differ. Of the four sites that O has, only three were calculated.", "VASP then ran HSE06 on seven of the defect's structures and on the perfect cell, with the atoms held. Those are the states that were stable in r²SCAN or might become so, and the hybrid hasn't tested any other charge. The valence-band top is the perfect cell's highest level, moved by r²SCAN's step from its k-point to the true top, and the gap of 4.0 eV is HSE06's by our DFT code.", "The study in r²SCAN has these doubts. A charge more negative than −2 would be unusual for this defect, and isn't counted. Whether a charge more negative than 0 is stable isn't known, since that turns on an energy that this method can't give. The hybrid ran only on its structures, so a level beside a charge of −4 isn't settled here either.", "As the Fermi level rises through the gap, the defect's charge seems to go from +2 to 0, then −4. (+2/0) lies 1.05 eV above the valence-band top and 2.93 eV below the conduction-band bottom. It takes more than one electron at once (negative U), and there the charge +1 lies 0.43 eV higher. (0/−4) isn't settled, and came out 2.72 eV above the valence-band top and 1.26 eV below the conduction-band bottom. It takes more than one electron at once (negative U), and there the charge −1 lies 0.55 eV higher, −2 lies 0.08 eV higher and −3 lies 0.15 eV higher.", "Counting from the valence-band top, the study from r²SCAN's energies, in the same gap, has (+2/0) at 0.95 eV; (0/−4) at 2.59 eV. Not all of that study's levels are settled.", "At a charge of +2, one As atom nearby moves 1.0 Å away from the site, and then has 3 O at 1.74 to 2.01 Å, while one other As atom moves 0.7 Å away from the site. At a charge of 0, its 2 nearest As (at first 1.81 Å away) move by up to 0.2 Å outwards and 0.6 Å inwards. At a charge of −4, one As atom nearby moves 1.5 Å, into the empty site, and then has 2 As at 2.40 to 2.56 Å and 1 Ge at 2.60 Å.", "At a charge of −4 the defect has more electrons than its kind usually holds. The extra electrons may be trapped on the host's atoms beside it, and no run shows whether they would be lower if trapped far away.", "At a charge of −4 it has in effect become As on O's site beside a vacancy of As. No barrier to that change was calculated, so a plain vacancy may persist, with other levels. Only the nearest neighbours are listed, so longer bonds may be left out.", "HSE06 often makes so wide a gap too narrow, by a few tenths of an eV or, in the widest, by over 2 eV, so levels may lie further from one edge or both than is given, and one just inside the true gap may be missed."]}, "run_times": {"this_property": ["Our DFT code, r²SCAN single point (28 atoms, 24 k-points): 35 s on 4 vCPUs (Intel Xeon).", "Our DFT code, HSE06 single point with band energies (28 atoms, 12 k-points, bands at 4 k-points): 1.8 min on 16 vCPUs (AMD EPYC).", "Our DFT code, r²SCAN single point with band energies (28 atoms, 48 k-points, bands at 4 k-points): 14 s on 16 vCPUs (Intel Xeon).", "Our DFT code, r²SCAN DFPT Γ-point phonons, permittivity and Born charges with their ground state (28 atoms, 24 k-points, further k-points of its own for the field's response): 50 s on 16 vCPUs (AMD EPYC).", "pydefect, finite-size charge corrections, 31 runs: 2 to 4 s each on 4 vCPUs, summing to 74 s.", "Its runs, timed or not, include those on the perfect crystal, and the semilocal search for the defect's structures."]}}